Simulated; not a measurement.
{"formula": "GaTiTaO6", "space_group": "P4_2nm", "property": "orbital make-up of the electronic states", "method": {"name": "r²SCAN, with Löwdin's projections of the states", "program": "our DFT code", "known_error": "In our tests on 61 crystals, our DFT code and VASP agreed within 0.05 eV on a centre and 1 point on a share nine times in ten, but another choice of orbitals often changes a share by 10 to 60% of itself, and typically moves a centre by 0.1 eV, or by 0.3 for an early metal's d and 0.7 for a metal's p."}, "notes": ["Our DFT code projects the states on free atoms' orbitals, made orthogonal by Löwdin's method, and our own script averages over energy, so counts and shares are approximate.", "A shell's centre is the mean energy of the middle 80% of its filled states, over all its element's atoms, and its marks are the means around their 10% and 90% points. Its count includes its share of the bonds, so a formally empty shell has one too.", "What a shell has below the lowest energy that is counted, as in the 2s bands of N, O and F, is left out, so its count can be short.", "Energies are from the valence-band top, and states are counted down to −12 eV, or −17 for Ga 4s. A shell may have gaps between its marks, so its centre is a mean and needn't be a level. Weight in a distant band can pull a mark far out, and the centre too.", "The shares of the highest filled and the lowest empty state are means over any states that are degenerate with them. Those within 0.3 eV can differ, since a flatter band nearby can outweigh that state.", "The rest of the states lies in shells that aren't named, such as most elements' outer s, or in no orbital, as between the atoms. Most metals' empty p shells aren't projected on, so their neighbours' counts and shares take in part of that weight.", "These states are calculated without spin–orbit coupling, which would split Ta 5d.", "The remaining notes are on the crystal's structure and ground state.", "The gap in r²SCAN is typically 20 to 30% too narrow, by our tests."], "structure": {"cell": {"a": 4.624, "c": 8.992}, "sites": [["Ga", "2a", 0, 0, 0], ["Ti", "2a", 0, 0, 0.332], ["Ta", "2a", 0, 0, 0.666], ["O", "4c", 0.1953, 0.1953, 0.1673], ["O", "4c", 0.1955, 0.1955, 0.4982], ["O", "4c", 0.199, 0.199, 0.8321]], "relaxed_in": "r²SCAN", "starting_structure": "a calculated one from the Materials Project"}, "values": {"filled_shells": {"Ga 4s": {"electrons_per_atom": 0.5, "centre_eV": -6.35, "lower_mark_eV": -6.9, "upper_mark_eV": -3.6}, "Ga 4p": {"electrons_per_atom": 0.7, "centre_eV": -4.39, "lower_mark_eV": -5.6, "upper_mark_eV": -2.2}, "Ti 3d": {"electrons_per_atom": 1.9, "centre_eV": -3.6, "lower_mark_eV": -5.5, "upper_mark_eV": -1.7}, "Ta 5d": {"electrons_per_atom": 2.2, "centre_eV": -4.13, "lower_mark_eV": -5.9, "upper_mark_eV": -2.0}, "O 2p": {"electrons_per_atom": 4.9, "centre_eV": -2.79, "lower_mark_eV": -5.3, "upper_mark_eV": -0.9}}, "shares_within_0.3_eV_of_the_valence_band_top_percent": {"O 2p": 98, "the rest": 1}, "shares_within_0.3_eV_of_the_conduction_band_bottom_percent": {"Ti 3d": 64, "Ta 5d": 16, "Ga 4s": 11, "O 2p": 6, "Ga 4p": 1, "the rest": 2}, "shares_of_the_highest_filled_state_percent": {"O 2p": 99}, "shares_of_the_lowest_empty_state_percent": {"Ti 3d": 61, "Ta 5d": 19, "Ga 4s": 13, "O 2p": 4, "the rest": 2}}, "ground_state": {"method": "r²SCAN", "program": "our DFT code", "energy_above_hull_meV_per_atom": 24, "magnetic_order": "none"}, "run_times": {"this_property": ["Our DFT code, r²SCAN single point with density of states (18 atoms, 108 k-points, 1,008-point k-mesh for the density of states): 26 s on 16 vCPUs (AMD EPYC)."]}}